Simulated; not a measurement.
{"formula": "RbSbF6", "space_group": "R-3", "property": "surface energy and band edges", "of": {"face": "(0 1 -1 2)", "termination": "F, with F at 0.94 Å beneath it as cut"}, "method": {"name": "r²SCAN on a slab, with HSE06 for the band edges that are marked so", "program": "dft", "known_error": "In our tests on ten faces, ionisation energies were on average 0.4 eV off in HSE06 and 0.8 in r²SCAN, and up to 1.1 and 1.7 too low (MgO), and seven faces' affinities 0.3 and 0.4 eV off on average, and up to 0.9 and 1.2; the surface energy is untested."}, "notes": ["The band edges are the crystal's own, and leave out the face's states in the gap.", "The cut isn't flat, but goes round some atoms.", "The cut breaks 20.6 Rb–F (2.95 to 3.13 Å) bonds per nm², for the two new faces together.", "The slab is bare and stoichiometric. A learned potential (PET-OMat) chose its cut and starting positions, from which r²SCAN relaxed it, with its middle held. A reconstruction may have been missed.", "The values leave out spin–orbit coupling.", "The remaining notes are on the crystal's structure and ground state.", "The gap of a halide in r²SCAN is typically 25 to 35% too narrow, by our tests."], "caution": "Some of these results are doubtful; see the notes after them.", "values": {"surface_energy_J_per_m2": 0.15, "ionisation_energy_eV": 10.19, "electron_affinity_eV": 3.92, "ionisation_energy_hse06_eV": 11.39, "electron_affinity_hse06_eV": 3.64, "gap_at_face_eV": 5.97, "filled_surface_states_above_valence_top_eV": 0.3, "tensile_surface_stress_averaged_over_directions_N_per_m": 0.2, "outer_atoms_move_out_from_slab_middle_A": {"F": 0.0}}, "structure": {"cell": {"a": 7.616, "c": 7.703}, "sites": [["Rb", "3a", 0, 0, 0], ["Sb", "3b", 0, 0, 0.5], ["F", "18f", 0.0585, 0.2236, 0.6454]], "relaxed_in": "r²SCAN", "starting_structure": "a calculated one from the Materials Project", "slab": {"atoms": 48, "thickness_A": 20.0, "surface_cell": {"a": 5.09, "b": 7.62, "gamma": 90.0}}}, "ground_state": {"method": "r²SCAN", "program": "dft", "energy_above_hull_meV_per_atom": 0, "magnetic_order": "none"}, "notes_on_the_results": {"notes": ["The gap is wider than any in our tests, so the band edges may be off by more than in those."]}, "run_times": {"this_property": ["The learned potential PET-OMat, first guess at the structure, which DFT may not use (8 atoms): 8 s on 4 vCPUs (AMD EPYC).", "The learned potential PET-OMat, screening and relaxations of candidate slabs, 3 runs (at most 128 atoms): from 1.7 min (1 face) to 4.9 min (14 faces) on 16 vCPUs, summing to 8.3 min.", "r²SCAN relaxation in a fixed cell, 6 runs (cell with vacuum, 5 steps): from 15 s (24 atoms, 12 k-points) to 53 s (64 atoms, 9 k-points) on 16 vCPUs (Intel Xeon), summing to 3.9 min.", "r²SCAN single point, 6 runs: from 11 s (8 atoms, 84 k-points) to 33 s (32 atoms, 6 k-points, cell with vacuum) on 4 vCPUs (Intel Xeon), summing to 1.9 min.", "r²SCAN single point, 6 runs (cell with vacuum): from 18 s (48 atoms, 9 k-points) to 67 s (64 atoms, 9 k-points) on 16 vCPUs (Intel Xeon), summing to 2.9 min.", "r²SCAN single point with band energies, 3 runs (cell with vacuum): from 51 s (40 atoms, 12 k-points, bands at 29 k-points) to 72 s (64 atoms, 9 k-points, bands at 20 k-points) on 16 vCPUs (Intel Xeon), summing to 3.1 min.", "r²SCAN single point with band energies (8 atoms, 54 k-points, bands at 1 k-point): 7 s on 4 vCPUs (Intel Xeon).", "HSE06 single point with band energies (8 atoms, 54 k-points, bands at 3 k-points): 9 s on 16 vCPUs (AMD EPYC).", "HSE06 single point, 3 runs (cell with vacuum): from 36 s (24 atoms, 6 k-points) to 67 s (32 atoms, 6 k-points) on 16 vCPUs (Intel Xeon), summing to 2.8 min.", "Together these used 5.8 vCPU-hours.", "These runs were for 3 cuts of its faces together."]}}